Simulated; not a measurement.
{"formula": "AgMnPuO6", "space_group": "P-31c", "property": "effective masses", "method": {"name": "r²SCAN without spin–orbit coupling or phonons, as the bare bands' conductivity masses, averaged over each edge's carriers at 300 K", "program": "The DFT code and BoltzTraP2 26.3.1", "known_error": "We have no test on magnets or on bands as narrow as its electrons', whose masses depend strongly on the functional, and whose real carriers often hop as small polarons."}, "notes": ["A carrier's mass is the harmonic mean over directions.", "The distance to the next band is the least at one k-point, among the states within 0.1 eV of the edge.", "A density-of-states mass is that of one band with both spins which would hold as many carriers.", "The moments are held in their order, which a real crystal may have lost at 300 K. Another order, even of nearly the same energy, can halve or double a heavy mass.", "Values are capped at 50 mₑ. A heavier mass is only rough, and the interpolation's noise can make it far too light.", "In reality an actinide's 5f bands are much changed by spin–orbit coupling and by correlation, which are left out, so the figures for any edge that is made of them are only a rough guide.", "Coordinates of k are in the reciprocal axes of the conventional cell.", "The remaining notes are on the crystal's structure and ground state.", "A partly filled 5f shell has several states in r²SCAN, and a calculation can end in one that is up to 0.1 eV per atom above the lowest, with another gap and another ranking of the magnetic orders.", "r²SCAN puts the filled 5f levels of plutonium too high and the empty ones too low, so the real gap may be much wider than r²SCAN's, as it was by 1.5 to 2 eV in our tests of three dioxides.", "With spin–orbit coupling a gap in r²SCAN is usually too narrow, so it needn't be nearer the real one than the gap without.", "r²SCAN can choose the wrong magnetic order, or give one to a crystal that really has none."], "caution": "Some of these results are doubtful; see the notes after them.", "structure": {"cell": {"a": 5.194, "c": 9.823}, "sites": [["Ag", "2b", 0, 0, 0], ["Mn", "2c", "1/3", "2/3", 0.25], ["Pu", "2d", "2/3", "1/3", 0.25], ["O", "12i", 0.0167, 0.3726, 0.1442]], "relaxed_in": "r²SCAN", "starting_structure": "a calculated one from the Alexandria database"}, "values": {"electron_mass_mₑ": 10, "electron_masses_by_direction_mₑ": {"in the ab plane": 7.0, "along c": "over 50"}, "electron_density_of_states_mass_mₑ": 16, "effective_density_of_conduction_states_at_300_K_per_cm3": 1.6e+21, "conduction_bottom_at": "near k = (0.1, 0.03, 0)", "distance_to_the_next_conduction_band_of_its_spin_eV": 0.0, "distance_to_the_conduction_bottom_of_the_other_spin_eV": 0.3, "hole_mass_mₑ": 1.5, "hole_masses_by_direction_mₑ": {"in the ab plane": 2.0, "along c": 0.96}, "hole_density_of_states_mass_mₑ": 1.6, "effective_density_of_valence_states_at_300_K_per_cm3": 5e+19, "valence_top_at": "Γ", "distance_to_the_next_valence_band_of_its_spin_eV": 0.0, "distance_to_the_valence_top_of_the_other_spin_eV": 0.5}, "ground_state": {"method": "r²SCAN", "program": "dft", "energy_above_hull_meV_per_atom": 96, "magnetic_order": "ferromagnetic"}, "notes_on_the_results": {"notes": ["Spin–orbit coupling, which is left out, takes much of r²SCAN's gap, so the real masses may be far from these, and even several times lighter.", "Electrons, whose edge lies at a point near k = (0.1, 0.03, 0): 7.03 mₑ in the ab plane and 63 along c, with a harmonic mean of 9.99. Their density-of-states mass, that of one band with both spins which would hold as many carriers as all their valleys do, is 15.9 mₑ. At the edge's own wavevector, the next band of its spin lies 0.01 eV higher. Among the states within 0.1 eV of the edge, that vertical distance falls to zero. The other spin's edge lies about 0.30 eV higher.", "Two bands of one spin meet at the valence top, to within 5 meV.", "The gap of these bands, 0.32 eV, is well under HSE06's, 1.21, so their edges may be other states than the real ones, or have other shapes.", "The real crystal may be a metal, without these band edges.", "The remaining notes are on the crystal's structure and ground state.", "The ground state's moments on plutonium are the spins alone, without the orbital moments that spin–orbit coupling brings. The real moments on plutonium, and their order, may be quite different, or they may vanish."]}, "run_times": {"this_property": ["r²SCAN single point with band energies, 6 runs (18 atoms, 196 k-points, spin-polarised): from 19 s (bands at 122 k-points) to 1.9 min (bands at 320 k-points) on 16 vCPUs, summing to 5.4 min.", "BoltzTraP2, band interpolation and Boltzmann transport (18 atoms, 16 bands, 280 irreducible k-points): 9 s on 4 vCPUs (AMD EPYC).", "Together these used 88 vCPU-minutes."]}}